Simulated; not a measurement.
{"series": "Ions by the loss of X from Sn(vinyl)X, in the gas", "what_changes": "the ligand X", "about": "These values are gathered from the members' own records, and the series may have further members that aren't given here. A pair of members is compared in the methods that have both. The methods disagree on it if two put it in opposite orders, each by more than any stated margin, and it's otherwise too close to tell if one is within that margin. Signs are counted likewise. A percentage is null where the mean size is within the margin. Agreement between methods doesn't show that they're right.", "quantities": [{"quantity": "the threshold at 0 K of dissociative attachment, with the electron on what is lost, in eV", "methods_and_checks": ["A threshold is the least energy that an electron has to bring for the parts at rest, with no barrier or resonance calculated, and a negative one means that the step gives out energy. Single points in PySCF, in a triple-zeta basis with diffuse functions (quadruple zeta for CCSD(T)), on ωB97X-D3(BJ) structures, with a shared spin–orbit shift and, unless the value is vertical, zero-point energy. A member may never have been made. Each ion has the lowest form that any start reached. Other isomers weren't searched for, and may lie lower. Thresholds of attachment aren't checked against measurements."], "members": [{"member": "e⁻ + SnH(vinyl) → Sn(vinyl) + H⁻ (X = H)", "ωB97M-V": 1.86, "PBE0-D3(BJ)": 1.93, "r²SCAN-D4": 1.87, "B2GP-PLYP-D3(BJ)": 2.02, "CCSD(T)": 1.9}, {"member": "e⁻ + SnMe(vinyl) → Sn(vinyl) + CH3⁻ (X = Me)", "ωB97M-V": 2.34, "PBE0-D3(BJ)": 2.4, "r²SCAN-D4": 2.31, "B2GP-PLYP-D3(BJ)": 2.38, "CCSD(T)": 2.33}, {"member": "e⁻ + Sn(vinyl)2 → Sn(vinyl) + C2H3⁻ (X = vinyl, vinyl)", "ωB97M-V": 2.1, "PBE0-D3(BJ)": 2.2, "r²SCAN-D4": 2.13, "B2GP-PLYP-D3(BJ)": 2.23, "CCSD(T)": 2.15}], "agreement": {"margin": 0.05, "all methods": {"on_each_member's_sign": {"agree": 3, "disagree": 0}, "on_each_pair's_order": {"agree": 3, "disagree": 0}}, "PBE0-D3(BJ) against ωB97M-V": {"on_each_member's_sign": {"agree": 3, "disagree": 0}, "on_each_pair's_order": {"agree": 3, "disagree": 0}, "mean_difference": 0.0767, "mean_absolute_difference_as_percent_of_the_mean_size": 3.7, "mean_absolute_difference_in_changes_between_members_as_percent_of_their_mean_size": 8.3}, "r²SCAN-D4 against ωB97M-V": {"on_each_member's_sign": {"agree": 3, "disagree": 0}, "on_each_pair's_order": {"agree": 3, "disagree": 0}, "mean_difference": 0.00333, "mean_absolute_difference_as_percent_of_the_mean_size": 1.1, "mean_absolute_difference_in_changes_between_members_as_percent_of_their_mean_size": 12.5}, "B2GP-PLYP-D3(BJ) against ωB97M-V": {"on_each_member's_sign": {"agree": 3, "disagree": 0}, "on_each_pair's_order": {"agree": 3, "disagree": 0}, "mean_difference": 0.11, "mean_absolute_difference_as_percent_of_the_mean_size": 5.2, "mean_absolute_difference_in_changes_between_members_as_percent_of_their_mean_size": 25.0}, "CCSD(T) against ωB97M-V": {"on_each_member's_sign": {"agree": 3, "disagree": 0}, "on_each_pair's_order": {"agree": 3, "disagree": 0}, "mean_difference": 0.0267, "mean_absolute_difference_as_percent_of_the_mean_size": 1.6, "mean_absolute_difference_in_changes_between_members_as_percent_of_their_mean_size": 12.5}}}, {"quantity": "the threshold at 0 K of dissociative ionisation, in eV", "methods_and_checks": ["A threshold is the least energy that an electron has to bring for the parts at rest, with no barrier or resonance calculated, and a negative one means that the step gives out energy. Single points in PySCF, in a triple-zeta basis with diffuse functions (quadruple zeta for CCSD(T)), on ωB97X-D3(BJ) structures, with a shared spin–orbit shift and, unless the value is vertical, zero-point energy. A member may never have been made. Each ion has the lowest form that any start reached. Other isomers weren't searched for, and may lie lower. The check that follows covers only the members that are marked as within it. On 16 measured thresholds of dissociative ionisation (of halomethanes, three hydrides and three carbonyls), ωB97M-V is off by a mean of 0.25 eV (2.1%), which passes the limit of 3% that was set beforehand, as do its trends."], "members": [{"member": "e⁻ + SnH(vinyl) → Sn(vinyl)⁺ + H + 2 e⁻ (X = H)", "ωB97M-V": 9.31, "PBE0-D3(BJ)": 9.26, "r²SCAN-D4": 9.36, "B2GP-PLYP-D3(BJ)": 9.2, "CCSD(T)": 9.36}, {"member": "e⁻ + SnMe(vinyl) → Sn(vinyl)⁺ + CH3 + 2 e⁻ (X = Me)", "ωB97M-V": 9.08, "PBE0-D3(BJ)": 9.06, "r²SCAN-D4": 8.99, "B2GP-PLYP-D3(BJ)": 9.01, "CCSD(T)": 9.12}, {"member": "e⁻ + Sn(vinyl)2 → Sn(vinyl)⁺ + C2H3 + 2 e⁻ (X = vinyl, vinyl)", "ωB97M-V": 9.49, "PBE0-D3(BJ)": 9.46, "r²SCAN-D4": 9.4, "B2GP-PLYP-D3(BJ)": 9.51, "CCSD(T)": 9.55}], "agreement": {"margin": 0.05, "all methods": {"on_each_member's_sign": {"agree": 3, "disagree": 0}, "on_each_pair's_order": {"agree": 2, "disagree": 0, "too_close_to_tell": 1}}, "PBE0-D3(BJ) against ωB97M-V": {"on_each_member's_sign": {"agree": 3, "disagree": 0}, "on_each_pair's_order": {"agree": 3, "disagree": 0}, "mean_difference": -0.0333, "mean_absolute_difference_as_percent_of_the_mean_size": 0.4, "mean_absolute_difference_in_changes_between_members_as_percent_of_their_mean_size": 7.3}, "r²SCAN-D4 against ωB97M-V": {"on_each_member's_sign": {"agree": 3, "disagree": 0}, "on_each_pair's_order": {"agree": 2, "disagree": 0, "too_close_to_tell": 1}, "mean_difference": -0.0433, "mean_absolute_difference_as_percent_of_the_mean_size": 0.8, "mean_absolute_difference_in_changes_between_members_as_percent_of_their_mean_size": 34.1}, "B2GP-PLYP-D3(BJ) against ωB97M-V": {"on_each_member's_sign": {"agree": 3, "disagree": 0}, "on_each_pair's_order": {"agree": 3, "disagree": 0}, "mean_difference": -0.0533, "mean_absolute_difference_as_percent_of_the_mean_size": 0.7, "mean_absolute_difference_in_changes_between_members_as_percent_of_their_mean_size": 31.7}, "CCSD(T) against ωB97M-V": {"on_each_member's_sign": {"agree": 3, "disagree": 0}, "on_each_pair's_order": {"agree": 3, "disagree": 0}, "mean_difference": 0.05, "mean_absolute_difference_as_percent_of_the_mean_size": 0.5, "mean_absolute_difference_in_changes_between_members_as_percent_of_their_mean_size": 4.9}}}, {"quantity": "the threshold at 0 K of dissociative attachment, with the electron on what remains, in eV", "methods_and_checks": ["A threshold is the least energy that an electron has to bring for the parts at rest, with no barrier or resonance calculated, and a negative one means that the step gives out energy. Single points in PySCF, in a triple-zeta basis with diffuse functions (quadruple zeta for CCSD(T)), on ωB97X-D3(BJ) structures, with a shared spin–orbit shift and, unless the value is vertical, zero-point energy. A member may never have been made. Each ion has the lowest form that any start reached. Other isomers weren't searched for, and may lie lower. Thresholds of attachment aren't checked against measurements."], "members": [{"member": "e⁻ + SnH(vinyl) → Sn(vinyl)⁻ + H (X = H)", "ωB97M-V": 1.63, "PBE0-D3(BJ)": 1.41, "r²SCAN-D4": 1.33, "B2GP-PLYP-D3(BJ)": 1.54, "CCSD(T)": 1.53}, {"member": "e⁻ + SnMe(vinyl) → Sn(vinyl)⁻ + CH3 (X = Me)", "ωB97M-V": 1.4, "PBE0-D3(BJ)": 1.21, "r²SCAN-D4": 0.95, "B2GP-PLYP-D3(BJ)": 1.35, "CCSD(T)": 1.3}, {"member": "e⁻ + Sn(vinyl)2 → Sn(vinyl)⁻ + C2H3 (X = vinyl, vinyl)", "ωB97M-V": 1.81, "PBE0-D3(BJ)": 1.61, "r²SCAN-D4": 1.36, "B2GP-PLYP-D3(BJ)": 1.84, "CCSD(T)": 1.73}], "agreement": {"margin": 0.05, "all methods": {"on_each_member's_sign": {"agree": 3, "disagree": 0}, "on_each_pair's_order": {"agree": 2, "disagree": 0, "too_close_to_tell": 1}}, "PBE0-D3(BJ) against ωB97M-V": {"on_each_member's_sign": {"agree": 3, "disagree": 0}, "on_each_pair's_order": {"agree": 3, "disagree": 0}, "mean_difference": -0.203, "mean_absolute_difference_as_percent_of_the_mean_size": 12.6, "mean_absolute_difference_in_changes_between_members_as_percent_of_their_mean_size": 7.3}, "r²SCAN-D4 against ωB97M-V": {"on_each_member's_sign": {"agree": 3, "disagree": 0}, "on_each_pair's_order": {"agree": 2, "disagree": 0, "too_close_to_tell": 1}, "mean_difference": -0.4, "mean_absolute_difference_as_percent_of_the_mean_size": 24.8, "mean_absolute_difference_in_changes_between_members_as_percent_of_their_mean_size": 36.6}, "B2GP-PLYP-D3(BJ) against ωB97M-V": {"on_each_member's_sign": {"agree": 3, "disagree": 0}, "on_each_pair's_order": {"agree": 3, "disagree": 0}, "mean_difference": -0.0367, "mean_absolute_difference_as_percent_of_the_mean_size": 3.5, "mean_absolute_difference_in_changes_between_members_as_percent_of_their_mean_size": 29.3}, "CCSD(T) against ωB97M-V": {"on_each_member's_sign": {"agree": 3, "disagree": 0}, "on_each_pair's_order": {"agree": 3, "disagree": 0}, "mean_difference": -0.0933, "mean_absolute_difference_as_percent_of_the_mean_size": 5.8, "mean_absolute_difference_in_changes_between_members_as_percent_of_their_mean_size": 4.9}}}]}